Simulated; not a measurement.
{"formula": "PdSe", "space_group": "P4_2/mbc", "property": "point defect", "of": {"defect": "Ho on Pd's site", "site": ["Pd", "8g", 0.1128, 0.6128, 0.25]}, "method": {"name": "DD-RSH-CAM supercell at one k-point, with the atoms held where r²SCAN left them after a search in PBEsol, and corrected for its size, with the 4f electrons of Ho held in the core, as many as Ho³⁺ has", "program": "VASP 6.6.1, with our DFT code for the band gap and the permittivities, and pydefect 0.10.1 for the correction", "known_error": "This sort of defect wasn't checked systematically, but donors' levels deeper than 0.1 eV were 0.4 eV from measured ones on average, and anion vacancies' 0.2 eV; any level at which the 4f shell of Ho gains or loses an electron is missing, and so is any charge that needs one."}, "notes": ["Only the nearest neighbours are listed, so longer bonds may be left out.", "A shallow level's depth isn't the hybrid's own, since the model takes its mass and permittivity from the study in r²SCAN."], "caution": "Some of these results are doubtful; see the notes after them.", "values": {"host_band_gap_eV": 0.84, "stable_charges": [1, 0], "further_charges_may_be_stable": true, "transition_levels": [{"charges": "+1/0", "above_valence_band_eV": 0.83, "below_conduction_band_eV": 0.01, "kind": "shallow donor"}]}, "structure": {"cell": {"a": 11.688, "c": 7.057}, "sites": [["Pd", "8g", 0.1128, 0.6128, 0.25], ["Pd", "8h", 0.0448, 0.1303, 0], ["Pd", "8h", 0.2314, 0.3578, 0], ["Se", "8g", 0.4036, 0.9036, 0.25], ["Se", "16i", 0.1103, 0.823, 0.2245]], "relaxed_in": "r²SCAN", "starting_structure": "a measured one from the Crystallography Open Database"}, "ground_state": {"method": "r²SCAN", "program": "our DFT code", "energy_above_hull_meV_per_atom": 0, "magnetic_order": "none"}, "notes_on_the_results": {"notes": ["Those differ slightly, which adds to the error of any difference between the runs, and can by itself fail a check.", "Charges from +1 to −1 were calculated, in a supercell of 96 atoms whose images lie 13.7 Å apart. There, at one mean-value k-point, away from Γ, VASP relaxed ten defect structures with PBEsol, and then, with r²SCAN, the best at each charge that the defect held. A relaxation stops, often at its first step in the second functional, once it is predicted to gain under 4 meV more in the first or 8 meV in the second, and that gain is counted. One that runs out of steps may have up to 50 meV left. The size correction (after Kumagai and Oba) uses a static permittivity of 20 to 21 by axis, from our DFT code's perturbation theory with r²SCAN. That functional gives this crystal a direct gap of only 0.50 eV, so the permittivity is a rough one, from a coarse k-mesh that avoids the points of high symmetry. Of three sites it is on the one that is lowest at a charge of +1, by 0.06 and 0.09 eV in PBEsol. Its other charges were started only there, and on another site its levels may differ.", "VASP then ran DD-RSH-CAM on two of the defect's structures and on the perfect cell, with the atoms held. Those are the states that were stable in r²SCAN or might become so, and the hybrid hasn't tested any other charge. The valence-band top is the perfect cell's highest level, moved by r²SCAN's step from its k-point to the true top, and the gap of 0.8 eV is DD-RSH-CAM's by our DFT code. DD-RSH-CAM's share of exact exchange falls from 100% at short range to 4% at long range, which is the inverse of the crystal's electronic permittivity, and is half way between at 0.4 Å. Where a band edge is made of d levels whose shell isn't full, DD-RSH-CAM's gap can be far too wide: by 1 to 3 eV in the monoxides from MnO to NiO (Liu et al., 2020, J. Phys.: Condens. Matter 32, 015502). In our tests it is 0.7 eV too wide in TiO₂, whose shell is empty, and in LiCoO₂, whose cobalt has no moment, it is 6.5 eV where HSE06 gives 4.2.", "As the Fermi level rises through the gap, the defect's charge goes from +1 to 0. (+1/0) is shallow: no deeper state of its electron was found, and a hydrogen-like model with a calculated band mass of 0.36 free-electron masses binds it by roughly 0.011 eV. No negative state was found to be stable in the gap.", "Counting from the valence-band top, the study from r²SCAN's energies, in HSE06's gap of 0.9 eV, has (+1/0) shallow, about 0.011 eV from the conduction-band bottom by a hydrogen-like model.", "At a charge of +1, it has 3 Pd at 2.73 to 3.32 Å and 4 Se at 2.73 to 2.81 Å, where Pd had 4 Se at 2.46 Å, and lies 1.1 Å off the site.", "In DD-RSH-CAM some of the charge is in a band at a charge of 0, so that state is left out.", "The 4f electrons of Ho are held in the core, so any band edge, level or trapping that they would bring is left out. This method can miss carriers that trap themselves on low-spin Co in its oxides, so it may miss one on Pd here, and a shallow level may in truth be deep. At a charge of −1 the extra electrons spread widely from each of the search's usual starting structures that settled in PBEsol, whose conduction band lies too low. So three distorted starting structures were relaxed again at a k-point where that band lies 0.17 eV higher. None gave a settled structure with those electrons localised in the gap. A DX centre isn't ruled out.", "These further numbers aren't settled. A state at a charge of 0 isn't counted, since some of the charge is in a band. If it is counted, then by DD-RSH-CAM's own states, at +1 and 0, (+1/0) lies 0.04 eV inside the conduction band. The energy of so spread an electron depends on the cell. At its one k-point, the perfect crystal's lowest empty level lies 0.16 eV above the conduction-band bottom, and the electron gains up to 0.07 eV by exchange with itself.", "Another form of this crystal is 1 meV per atom lower, so this one may be unstable to a distortion that this supercell can't hold.", "The remaining notes are on the crystal's structure and ground state.", "In r²SCAN, a gap as narrow as this crystal's is often half the real one, or less."]}, "run_times": {"this_property": ["Our DFT code, r²SCAN DFPT permittivity and Born charges with their ground state (48 atoms, 54 k-points, further k-points of its own for the field's response): 10 min on 16 vCPUs (AMD EPYC).", "Our DFT code, RPA@r²SCAN dielectric matrix at one q-point with its ground state (48 atoms, 2 k-points, 4,021 empty bands, 100 eV screening cutoff): 12 min on 16 vCPUs (AMD EPYC).", "Our DFT code, DD-RSH-CAM single point, 2 runs (48 atoms, 4 k-points): 5.1 min each on 32 vCPUs (AMD EPYC).", "Our DFT code, DD-RSH-CAM's screened stand-in single point with band energies (48 atoms, 4 k-points, bands at 6 k-points): 12 min on 32 vCPUs (AMD EPYC).", "Our DFT code, r²SCAN single point (48 atoms, 12 k-points): 3.4 min on 4 vCPUs (AMD EPYC 7R43).", "Our DFT code, HSE06 single point with band energies (48 atoms, 4 k-points, bands at 6 k-points): 9.0 min on 32 vCPUs (AMD EPYC).", "Our DFT code, HSE06 single point (48 atoms, 4 k-points): 3.1 min on 32 vCPUs (AMD EPYC).", "Our DFT code, r²SCAN single point with band energies (48 atoms, 36 k-points, bands at 4 k-points): 2.7 min on 4 vCPUs (Intel Xeon Platinum 8259CL).", "Our DFT code, r²SCAN DFPT permittivity and Born charges with their ground state (48 atoms, 8 k-points): 33 min on 16 vCPUs (AMD EPYC).", "Our DFT code, r²SCAN DFPT Γ-point phonons with their ground state (48 atoms, 8 k-points): 13 min on one H100 GPU.", "pydefect, finite-size charge corrections, 10 runs: 2 to 3 s each on 4 vCPUs (AMD EPYC), summing to 26 s.", "Its runs, timed or not, include those on the perfect crystal, and the semilocal search for the defect's structures."]}}